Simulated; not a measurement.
{"formula": "K3(CO3)F", "space_group": "R-3c", "property": "point defect", "of": {"defect": "S on O's site"}, "method": {"name": "r²SCAN supercell at one k-point, searched from several starting structures in PBEsol, corrected for its size, and set against HSE06's band edges", "program": "VASP 6.6.1, with our DFT code for the band edges and the permittivity, and pydefect 0.10.1 for the correction"}, "notes": ["Charges from +2 to −2 were calculated, in a supercell of 64 atoms whose images lie 10.1 Å apart. There, at one mean-value k-point, away from Γ, VASP relaxed 16 defect structures with PBEsol, and then, with r²SCAN, the best at each charge that the defect held. A relaxation stops, often at its first step in the second functional, once it is predicted to gain under 4 meV more in the first or 8 meV in the second, and that gain is counted. One that runs out of steps may have up to 50 meV left. The size correction (after Kumagai and Oba) uses a static permittivity of 6.0 to 6.6 by axis.", "An electron that might trap itself beside it wasn't sought. Only the nearest neighbours are listed, so longer bonds may be left out.", "The remaining notes are on the crystal's structure and ground state.", "The gap in r²SCAN is typically 20 to 30% too narrow, by our tests."], "caution": "Some of these results are doubtful; see the notes after them.", "structure": {"cell": {"a": 7.421, "c": 16.106}, "sites": [["K", "18e", 0.4305, 0, 0.25], ["C", "6a", 0, 0, 0.25], ["O", "18e", 0.8254, 0, 0.25], ["F", "6b", 0, 0, 0]], "relaxed_in": "r²SCAN", "starting_structure": "a measured one from the Crystallography Open Database"}, "values": {"stable_charges": null, "transition_levels": null, "formation_energy_with_fermi_level_at_valence_band_top_eV": null, "formation_energy_with_fermi_level_in_mid_gap_eV": null}, "ground_state": {"method": "r²SCAN", "program": "our DFT code", "energy_above_hull_meV_per_atom": 3, "magnetic_order": "none"}, "notes_on_the_results": {"notes": ["The band edges are HSE06's, by our DFT code, 5.9 eV apart. Aligned by the mean electrostatic potential, HSE06's valence-band top lies 0.89 eV below r²SCAN's, and its conduction-band bottom 0.30 eV above r²SCAN's, whose gap is 4.68 eV with the supercell's settings. Unless it is said below, a deep level stays put while those edges move, so its depth changes by that edge's shift.", "The defect's levels aren't settled, since at a charge of +2 a run didn't finish or didn't settle.", "The study goes on without counting those runs of the defect, so none of the numbers below is settled. That leaves no calculated state at a charge of +2, though one there may be stable. It may lie far lower, so any formation energy below may be far too high, and any charge beyond those that were calculated is a guess. As the Fermi level rises through the gap, the defect's charge goes from +1 to 0, then −2. (+1/0) lies 1.17 eV above the valence-band top and 4.70 eV below the conduction-band bottom: its hole traps itself on a single S (one with 1 C and 7 K neighbours). That comes from the closed shell's own orbital, counted from the band edge, which avoids the self-interaction that spreads such a carrier. This level moves with that edge, so HSE06's shift is no part of its depth. (0/−2) lies 5.42 eV above the valence-band top and 0.45 eV below the conduction-band bottom. It takes more than one electron at once, but there the charge −1 lies 0.00 eV higher, so near that a negative U isn't shown.", "At a charge of 0, it has 1 C at 1.75 Å, where O had 1 C at 1.30 Å. At a charge of −2, it has 6 K at 2.82 to 3.24 Å, 1 C at 2.96 Å and 2 O at 3.16 to 3.42 Å, where O had 1 C at 1.30 Å, 2 O at 2.24 Å and 5 K at 2.78 to 2.93 Å, and lies 1.1 Å off the site, and one O atom has moved 1.4 Å away from the defect's site. At a charge of +1 the defect has the trapped hole. 60% of its orbital is on one S, with 28% in all on two O nearby. The S's bond to C, of 1.75 Å, shortens by 0.01 Å, and its 7 bonds to K, of 3.00 to 3.83 Å, lengthen by between 0.02 and 0.20 Å.", "Formation energy, not settled: 0.68 eV with the Fermi level in mid-gap (−0.49 eV at the valence-band top and −0.22 eV at the conduction-band bottom), under the conditions of growth that favour the defect most, with chemical potentials, counted from the elements at 0 K, of −0.33 eV for S and −2.56 eV for O, in equilibrium with elemental C, solid K₂CO₃ from the Materials Project and solid K₂S₃ from the Materials Project. Where the energy is below zero, the defect would form until it had moved the Fermi level. These energies put the crystal 3 meV per atom above its competing phases of other formulas, which is within the functional's error, so it is taken as level with them, which narrows the chemical potentials' range or fixes them.", "At a charge of +1 the defect can capture an electron from the conduction-band bottom, which frees 4.70 eV. Its luminescence isn't settled, since its levels aren't, so these numbers are only for information. The atoms then move, by 2.7 amu^½ Å in mass-weighted distance, and give 1.10 eV to phonons, so the emission peaks at 3.60 eV. Of that relaxation, 0.58 eV is the correction for the cell's size, mostly for the ions' polarisation beyond it. The motion and its forces are only those within the cell. By the forces that set off that motion, the phonons' mean energy is 68 meV, and so the Huang–Rhys factor is 16. That makes the band 0.64 eV wide at half its height in the cold, and 0.69 eV at 300 K. The two states' parabolas cross 2.9 eV up, which is the classical barrier to capture without light. Any error in HSE06's gap passes into these energies.", "At a charge of +2 at least one starting structure didn't settle, or rearranged the whole cell, and is left out."], "on_the_method": {"known_error": "This sort of defect wasn't checked systematically, but donors' levels deeper than 0.1 eV were 0.4 eV from measured ones on average, and anion vacancies' 0.6 eV; formation energies were 0.5 eV off for Schottky and Frenkel pairs, nearly all in halides, and a like calculation of neutral oxygen vacancies was 0.8 eV off."}}, "run_times": {"this_property": ["Our DFT code, r²SCAN single point (16 atoms, 50 k-points): 9 s on 4 vCPUs (AMD EPYC).", "Our DFT code, HSE06 single point (16 atoms, 3×3×3 k-mesh): 16 s on 16 vCPUs (AMD EPYC).", "Our DFT code, r²SCAN single point with band energies (16 atoms, 80 k-points, bands at 4 k-points): 12 s on 4 vCPUs (AMD EPYC).", "Our DFT code, r²SCAN DFPT Γ-point phonons, permittivity and Born charges with their ground state (16 atoms, 50 k-points, further k-points of its own for the field's response): 29 s on 16 vCPUs (AMD EPYC).", "pydefect, finite-size charge corrections, 19 runs: 2 to 4 s each on 4 vCPUs, summing to 48 s.", "Its runs, timed or not, include those on the perfect crystal, and any on an element, but not those behind its hull of competing phases."]}}